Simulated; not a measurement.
{"formula": "Hf2ZrIr2In3", "space_group": "Amm2", "property": "orbital make-up of the electronic states", "method": {"name": "r²SCAN, with Löwdin's projections of the states", "program": "our DFT code", "known_error": "In our tests on 61 crystals, our DFT code and VASP agreed within 0.05 eV on a centre and 1 point on a share nine times in ten, but another choice of orbitals often changes a share by 10 to 60% of itself, and typically moves a centre by 0.1 eV, or by 0.3 for an early metal's d and 0.7 for a metal's p."}, "notes": ["Our DFT code projects the states on free atoms' orbitals, made orthogonal by Löwdin's method, and our own script averages over energy, so counts and shares are approximate.", "A shell's centre is the mean energy of the middle 80% of its filled states, over all its element's atoms, and its marks are the means around their 10% and 90% points. Its count includes its share of the bonds, so a formally empty shell has one too.", "Energies are from the Fermi level, and states are counted down to −12 eV, or −17 for Hf 5d, Zr 4d, In 5s and In 5p. A shell may have gaps between its marks, so its centre is a mean and needn't be a level. Weight in a distant band can pull a mark far out, and the centre too.", "Densities of states are of both spins, and are converged to about 5%, except beside narrow peaks and in dips. Those at the Fermi level are averaged over about 0.1 eV, so beside a steep edge they take in its tail.", "The rest of the states lies in shells that aren't named, such as most elements' outer s, or in no orbital, as between the atoms. Most metals' empty p shells aren't projected on, so their neighbours' counts and shares take in part of that weight.", "These states are calculated without spin–orbit coupling, which would split Hf 5d, In 5p and Ir 5d."], "structure": {"cell": {"a": 3.265, "b": 12.998, "c": 7.489}, "sites": [["Hf", "4d", 0, 0.2113, 0], ["Zr", "2a", 0, 0, 0.3676], ["Ir", "4e", 0.5, 0.168, 0.2882], ["In", "2b", 0.5, 0, 0.0205], ["In", "4e", 0.5, 0.1155, 0.674]], "relaxed_in": "r²SCAN", "starting_structure": "a calculated one from the Open Quantum Materials Database"}, "values": {"filled_shells": {"Hf 5d": {"electrons_per_atom": 3.0, "centre_eV": -2.95, "lower_mark_eV": -5.8, "upper_mark_eV": -0.6}, "Zr 4d": {"electrons_per_atom": 3.0, "centre_eV": -2.75, "lower_mark_eV": -5.5, "upper_mark_eV": -0.6}, "Ir 5d": {"electrons_per_atom": 8.0, "centre_eV": -3.34, "lower_mark_eV": -4.8, "upper_mark_eV": -1.7}, "In 5s": {"electrons_per_atom": 1.0, "centre_eV": -6.34, "lower_mark_eV": -8.9, "upper_mark_eV": -2.3}, "In 5p": {"electrons_per_atom": 2.3, "centre_eV": -3.27, "lower_mark_eV": -7.1, "upper_mark_eV": -0.7}}, "states_at_the_fermi_level_per_eV_per_atom": 0.31, "mean_states_per_eV_per_atom_in_ranges_from_the_fermi_level": {"−1.5 to 0 eV": 0.51, "−0.3 to 0 eV": 0.29, "0 to 0.3 eV": 0.33, "0 to 1.5 eV": 0.5}, "shares_at_the_fermi_level_percent": {"Ir 5d": 31, "Hf 5d": 25, "In 5p": 18, "Zr 4d": 15, "In 5s": 3, "the rest": 8}, "states_at_the_fermi_level_per_eV_per_atom_of_its_element": {"Hf 5d": 0.31, "Zr 4d": 0.38, "Ir 5d": 0.39, "In 5s": 0.021, "In 5p": 0.15}}, "ground_state": {"method": "r²SCAN", "program": "our DFT code", "energy_above_hull_meV_per_atom": 0, "magnetic_order": "none"}, "notes_on_the_results": {"notes": ["Within 1.5 eV of the Fermi level the density of states, per eV and atom and averaged over about 0.1 eV, is highest (0.82) at +0.90 eV. Within 1.5 eV of the Fermi level it is lowest (0.28) at −0.15 eV."]}, "run_times": {"this_property": ["Our DFT code, r²SCAN single point with density of states (8 atoms, 396 k-points, 2,000-point k-mesh for the density of states): 51 s on 16 vCPUs (AMD EPYC)."]}}